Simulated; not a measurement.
{"formula": "Y3ScO6", "space_group": "Cmc2_1", "property": "relaxed structure and formation energy", "method": {"name": "r²SCAN", "program": "dft", "known_error": "On oxides and halides in our tests, it missed measured formation enthalpies by 0.07 eV per atom and volumes by 1% on average. Its competing phases and elements may have used any of our builds. Put on one zero, their energies agreed within 0.13 meV per atom in nine of ten, but about one magnetic run in fifty ended in another state."}, "notes": ["A learned potential took the relaxation's first steps, and DFT finished it. No distortion of lower symmetry was looked for, except any that an order of spins or orbitals brings, so the crystal may be unstable against one.", "The hull is built from a list of measured and predicted phases of these elements, in the same method. Most of those were relaxed by a learned potential and then loosely by DFT, which in a few left the potential's cell as it was.", "In our tests the cohesive energies of 22 transition metals missed by 0.4 eV per atom on average, and a compound carries its elements' errors in proportion.", "A label such as Y1 counts that element's sites, in the structure's order.", "The formation energy is relative to hcp Y (ferromagnetic in r²SCAN, unlike the real metal; the moments lower that metal by about 40 meV per Y atom), hcp Sc (ferromagnetic in r²SCAN, unlike the real metal; the moments lower that metal by about 40 meV per Sc atom) and O₂ molecules.", "The gap in r²SCAN is typically 20 to 30% too narrow, by our tests."], "values": {"formation_energy_eV_per_atom": -3.806, "energy_above_hull_meV_per_atom": 66, "cohesive_energy_eV_per_atom": 7.15, "band_gap_eV": 4.3, "gap_is_direct": true, "least_direct_gap_eV": 4.3, "density_g_per_cm3": 5.02, "volume_Å3_per_atom": 13.48, "magnetic_order": "none", "dimensions_of_bonding": 3, "is_polar": true, "nearest_neighbours_Å": {"Sc–O": 1.98, "Y–O": 2.23}, "neighbours": {"Y1": "7 O at 2.28 to 2.52 Å", "Y2": "7 O (6 at 2.23 to 2.39 and 1 at 2.76 Å)", "Sc": "5 O at 1.98 to 2.35 Å", "O1 and O3": "1 Sc at 1.98 to 2.02 Å and 3 Y at 2.24 to 2.52 Å", "O2": "2 Sc at 2.15 and 2.35 Å and 4 Y (2 at 2.39 and 2 at 2.76 Å)", "O4": "4 Y at 2.23 to 2.30 Å"}, "shortest_distances_of_other_pairs_Å": {"Y–Sc": 3.25, "Y–Y": 3.56}, "lowest_mixture_of_other_formulas": [{"formula": "Y2O3", "space_group": "Ia-3", "share_of_atoms": 0.75, "formation_energy_eV_per_atom": -3.871, "structure_is_from": "the Materials Project"}, {"formula": "Sc2O3", "space_group": "Ia-3", "share_of_atoms": 0.25, "formation_energy_eV_per_atom": -3.857, "structure_is_from": "the Materials Project"}], "energy_above_that_mixture_meV_per_atom": 61}, "structure": {"cell": {"a": 8.909, "b": 10.938, "c": 5.533}, "sites": [["Y", "4a", 0, 0.1028, 0], ["Y", "8b", 0.1998, 0.3874, 0.053], ["Sc", "4a", 0, 0.3388, 0.57], ["O", "4a", 0, 0.2775, 0.2254], ["O", "4a", 0, 0.4825, 0.8346], ["O", "8b", 0.1557, 0.2477, 0.7494], ["O", "8b", 0.1608, 0.0147, 0.2743]], "relaxed_in": "r²SCAN", "before_relaxation": {"source": "a calculated one from the Alexandria database", "space_group": "Cmc2_1", "cell": {"a": 9.006, "b": 11.043, "c": 5.573}, "sites": [["Y", "4a", 0, 0.1026, 0], ["Y", "8b", 0.1993, 0.3872, 0.0517], ["Sc", "4a", 0, 0.3379, 0.5697], ["O", "4a", 0, 0.2777, 0.2242], ["O", "4a", 0, 0.4816, 0.8321], ["O", "8b", 0.156, 0.2479, 0.7473], ["O", "8b", 0.1606, 0.0141, 0.2739]]}}, "notes_on_the_results": {"notes": ["Through its 7 O, Y1 shares edges with 8 Y and 1 Sc, and corners with 2 Y and 1 Sc. Through its 7 O, Y2 shares a face with 1 Y, edges with 5 Y and 3 Sc, and corners with 5 Y and 1 Sc. Through its 5 O, Sc shares edges with 7 Y, and corners with 3 Y and 2 Sc (Sc–O–Sc 171°).", "The crystal lies 66 meV per atom above another structure of this formula, one built by analogy with a form of Ho₃ScO₆, in space group R-3. That structure has a formation energy of −3.873 eV per atom and 14.1 Å³ per atom, and is listed with 20 atoms in its primitive cell. On its own mesh of k-points, that structure's gap is 5.2 eV in r²SCAN.", "No moments survive from a start with parallel spins.", "The band gap is direct, at a point near k = (0.13, 1, 0). Here k is in the reciprocal axes of the conventional cell."]}, "run_times": {"relaxation_and_ground_state": ["The learned potential PET-MAD, first guess at the structure, which DFT may not use (20 atoms): 16 s on 4 vCPUs (AMD EPYC).", "r²SCAN single point, 2 runs (20 atoms): 19 s (36 k-points, spin-polarised) and 23 s (180 k-points) on 4 vCPUs (AMD EPYC).", "r²SCAN relaxation (20 atoms, 36 k-points, 6 steps): 19 s on 4 vCPUs (AMD EPYC).", "r²SCAN single point with band energies (20 atoms, 36 k-points, bands at 67 k-points): 11 s on 16 vCPUs (AMD EPYC).", "r²SCAN single point with band energies (20 atoms, 36 k-points, bands at 14 k-points): 17 s on 4 vCPUs (AMD EPYC).", "Together these used 9.2 vCPU-minutes."]}}